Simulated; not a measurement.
{"series": "exchange with a surface group, as the crystal changes (reaction: AsH₂C(CH₃)₃(g) + CH₃* → AsHC(CH₃)₃* + CH₄(g); face: (110); cover of the other sites: none; other atom's group: H)", "what_changes": "the crystal", "about": "These values are gathered from the members' own records, and the series may have further members that aren't given here. A pair of members is compared in the methods that have both. The methods disagree on it if two put it in opposite orders, each by more than any stated margin, and it's otherwise too close to tell if one is within that margin. Signs are counted likewise. A percentage is null where the mean size is within the margin. Agreement between methods doesn't show that they're right.", "quantities": [{"quantity": "the barrier from the lowest earlier minimum on the surface to the saddle, in eV", "methods_and_checks": ["Plane-wave PAW DFT on slabs in the DFT code, with no zero-point terms. A learned potential proposed the structures, r²SCAN+rVV10 converged them, and any other method is a single point on those. This sort of step hasn't been checked against measurements. Where 17 of our saddles' energies from the gas were set against experiments, mostly for small molecules on silicon and metals, r²SCAN+rVV10 was off by 0.38 eV on average (70% of their mean size), and too low in 16. On the same structures the error was 0.30 eV (55%) in rev-vdW-DF2, 0.28 eV (51%) in RPBE. RPBE has no dispersion term, so can put a state that dispersion binds, as it does a large adsorbed molecule, far too high. The methods' agreement is therefore also counted without it."], "members": [{"member": "AlAs, at a surface Al atom", "r²SCAN+rVV10": 1.11, "HSE06-D3(BJ)": 1.17, "rev-vdW-DF2": 1.08, "RPBE": 1.13, "ωB97M-V": 1.37}, {"member": "AlSb, at a surface Al atom", "r²SCAN+rVV10": 1.22, "HSE06-D3(BJ)": 1.28, "rev-vdW-DF2": 1.17, "RPBE": 1.25, "ωB97M-V": 1.5}, {"member": "GaAs, at a surface Ga atom", "note": "Its own record lists a doubt. In its lowest product the fragment is on a neighbouring Ga atom, and the group's own site is bare, so the reaction energy includes any difference between those sites.", "r²SCAN+rVV10": 1.21, "HSE06-D3(BJ)": 1.27, "rev-vdW-DF2": 1.16, "RPBE": 1.22, "ωB97M-V": 1.48}, {"member": "GaSb, at a surface Ga atom", "note": "Its own record lists a doubt. In its lowest product the fragment is on a neighbouring Ga atom, and the group's own site is bare, so the reaction energy includes any difference between those sites.", "r²SCAN+rVV10": 1.25, "HSE06-D3(BJ)": 1.32, "rev-vdW-DF2": 1.19, "RPBE": 1.3, "ωB97M-V": 1.52}, {"member": "InAs, at a surface In atom", "note": "Its own record lists a doubt. In its lowest product the fragment is on a neighbouring In atom, and the group's own site is bare, so the reaction energy includes any difference between those sites.", "r²SCAN+rVV10": 1.05, "HSE06-D3(BJ)": 1.14, "rev-vdW-DF2": 1.03, "RPBE": 1.12, "ωB97M-V": 1.34}, {"member": "InP, at a surface In atom", "r²SCAN+rVV10": 1.03, "HSE06-D3(BJ)": 1.12, "rev-vdW-DF2": 1.01, "RPBE": 1.07, "ωB97M-V": 1.31}, {"member": "InSb, at a surface In atom", "r²SCAN+rVV10": 1.1, "HSE06-D3(BJ)": 1.17, "rev-vdW-DF2": 1.06, "RPBE": 1.18, "ωB97M-V": 1.39}], "agreement": {"margin": 0.03, "all methods but RPBE": {"on_each_member's_sign": {"agree": 7, "disagree": 0}, "on_each_pair's_order": {"agree": 14, "disagree": 0, "too_close_to_tell": 7}}, "all methods": {"on_each_member's_sign": {"agree": 7, "disagree": 0}, "on_each_pair's_order": {"agree": 14, "disagree": 0, "too_close_to_tell": 7}}, "HSE06-D3(BJ) against r²SCAN+rVV10": {"on_each_member's_sign": {"agree": 7, "disagree": 0}, "on_each_pair's_order": {"agree": 15, "disagree": 0, "too_close_to_tell": 6}, "mean_difference": 0.0714, "mean_absolute_difference_as_percent_of_the_mean_size": 6.3, "mean_absolute_difference_in_changes_between_members_as_percent_of_their_mean_size": 14.4}, "rev-vdW-DF2 against r²SCAN+rVV10": {"on_each_member's_sign": {"agree": 7, "disagree": 0}, "on_each_pair's_order": {"agree": 15, "disagree": 0, "too_close_to_tell": 6}, "mean_difference": -0.0386, "mean_absolute_difference_as_percent_of_the_mean_size": 3.4, "mean_absolute_difference_in_changes_between_members_as_percent_of_their_mean_size": 18.0}, "ωB97M-V against r²SCAN+rVV10": {"on_each_member's_sign": {"agree": 7, "disagree": 0}, "on_each_pair's_order": {"agree": 16, "disagree": 0, "too_close_to_tell": 5}, "mean_difference": 0.277, "mean_absolute_difference_as_percent_of_the_mean_size": 24.3, "mean_absolute_difference_in_changes_between_members_as_percent_of_their_mean_size": 12.6}, "RPBE against r²SCAN+rVV10": {"on_each_member's_sign": {"agree": 7, "disagree": 0}, "on_each_pair's_order": {"agree": 16, "disagree": 0, "too_close_to_tell": 5}, "mean_difference": 0.0429, "mean_absolute_difference_as_percent_of_the_mean_size": 3.8, "mean_absolute_difference_in_changes_between_members_as_percent_of_their_mean_size": 29.7}}}, {"quantity": "the largest rise on the whole way from the reactants to the products, any desorption included, in eV", "methods_and_checks": ["Plane-wave PAW DFT on slabs in the DFT code, with no zero-point terms. A learned potential proposed the structures, r²SCAN+rVV10 converged them, and any other method is a single point on those. This sort of step hasn't been checked against measurements. Where 17 of our saddles' energies from the gas were set against experiments, mostly for small molecules on silicon and metals, r²SCAN+rVV10 was off by 0.38 eV on average (70% of their mean size), and too low in 16. On the same structures the error was 0.30 eV (55%) in rev-vdW-DF2, 0.28 eV (51%) in RPBE. RPBE has no dispersion term, so can put a state that dispersion binds, as it does a large adsorbed molecule, far too high. The methods' agreement is therefore also counted without it."], "members": [{"member": "AlAs, at a surface Al atom", "r²SCAN+rVV10": 1.11, "HSE06-D3(BJ)": 1.17, "rev-vdW-DF2": 1.08, "RPBE": 1.13, "ωB97M-V": 1.37}, {"member": "AlSb, at a surface Al atom", "r²SCAN+rVV10": 1.22, "HSE06-D3(BJ)": 1.28, "rev-vdW-DF2": 1.17, "RPBE": 1.25, "ωB97M-V": 1.5}, {"member": "GaAs, at a surface Ga atom", "note": "Its own record lists a doubt. In its lowest product the fragment is on a neighbouring Ga atom, and the group's own site is bare, so the reaction energy includes any difference between those sites.", "r²SCAN+rVV10": 1.21, "HSE06-D3(BJ)": 1.27, "rev-vdW-DF2": 1.16, "RPBE": 1.22, "ωB97M-V": 1.48}, {"member": "GaSb, at a surface Ga atom", "note": "Its own record lists a doubt. In its lowest product the fragment is on a neighbouring Ga atom, and the group's own site is bare, so the reaction energy includes any difference between those sites.", "r²SCAN+rVV10": 1.25, "HSE06-D3(BJ)": 1.32, "rev-vdW-DF2": 1.19, "RPBE": 1.3, "ωB97M-V": 1.52}, {"member": "InAs, at a surface In atom", "note": "Its own record lists a doubt. In its lowest product the fragment is on a neighbouring In atom, and the group's own site is bare, so the reaction energy includes any difference between those sites.", "r²SCAN+rVV10": 1.05, "HSE06-D3(BJ)": 1.14, "rev-vdW-DF2": 1.03, "RPBE": 1.12, "ωB97M-V": 1.34}, {"member": "InP, at a surface In atom", "r²SCAN+rVV10": 1.03, "HSE06-D3(BJ)": 1.12, "rev-vdW-DF2": 1.01, "RPBE": 1.07, "ωB97M-V": 1.31}, {"member": "InSb, at a surface In atom", "r²SCAN+rVV10": 1.1, "HSE06-D3(BJ)": 1.17, "rev-vdW-DF2": 1.06, "RPBE": 1.18, "ωB97M-V": 1.39}], "agreement": {"margin": 0.03, "all methods but RPBE": {"on_each_member's_sign": {"agree": 7, "disagree": 0}, "on_each_pair's_order": {"agree": 14, "disagree": 0, "too_close_to_tell": 7}}, "all methods": {"on_each_member's_sign": {"agree": 7, "disagree": 0}, "on_each_pair's_order": {"agree": 14, "disagree": 0, "too_close_to_tell": 7}}, "HSE06-D3(BJ) against r²SCAN+rVV10": {"on_each_member's_sign": {"agree": 7, "disagree": 0}, "on_each_pair's_order": {"agree": 15, "disagree": 0, "too_close_to_tell": 6}, "mean_difference": 0.0714, "mean_absolute_difference_as_percent_of_the_mean_size": 6.3, "mean_absolute_difference_in_changes_between_members_as_percent_of_their_mean_size": 14.4}, "rev-vdW-DF2 against r²SCAN+rVV10": {"on_each_member's_sign": {"agree": 7, "disagree": 0}, "on_each_pair's_order": {"agree": 15, "disagree": 0, "too_close_to_tell": 6}, "mean_difference": -0.0386, "mean_absolute_difference_as_percent_of_the_mean_size": 3.4, "mean_absolute_difference_in_changes_between_members_as_percent_of_their_mean_size": 18.0}, "ωB97M-V against r²SCAN+rVV10": {"on_each_member's_sign": {"agree": 7, "disagree": 0}, "on_each_pair's_order": {"agree": 16, "disagree": 0, "too_close_to_tell": 5}, "mean_difference": 0.277, "mean_absolute_difference_as_percent_of_the_mean_size": 24.3, "mean_absolute_difference_in_changes_between_members_as_percent_of_their_mean_size": 12.6}, "RPBE against r²SCAN+rVV10": {"on_each_member's_sign": {"agree": 7, "disagree": 0}, "on_each_pair's_order": {"agree": 16, "disagree": 0, "too_close_to_tell": 5}, "mean_difference": 0.0429, "mean_absolute_difference_as_percent_of_the_mean_size": 3.8, "mean_absolute_difference_in_changes_between_members_as_percent_of_their_mean_size": 29.7}}}, {"quantity": "the saddle's energy from the gas, in eV", "methods_and_checks": ["Plane-wave PAW DFT on slabs in the DFT code, with no zero-point terms. A learned potential proposed the structures, r²SCAN+rVV10 converged them, and any other method is a single point on those. This sort of step hasn't been checked against measurements. Where 17 of our saddles' energies from the gas were set against experiments, mostly for small molecules on silicon and metals, r²SCAN+rVV10 was off by 0.38 eV on average (70% of their mean size), and too low in 16. On the same structures the error was 0.30 eV (55%) in rev-vdW-DF2, 0.28 eV (51%) in RPBE. RPBE has no dispersion term, so can put a state that dispersion binds, as it does a large adsorbed molecule, far too high. The methods' agreement is therefore also counted without it."], "members": [{"member": "AlAs, at a surface Al atom", "r²SCAN+rVV10": -0.18, "HSE06-D3(BJ)": -0.39, "rev-vdW-DF2": -0.02, "RPBE": 0.85, "ωB97M-V": 0.04}, {"member": "AlSb, at a surface Al atom", "r²SCAN+rVV10": -0.03, "HSE06-D3(BJ)": -0.25, "rev-vdW-DF2": 0.12, "RPBE": 0.94, "ωB97M-V": 0.18}, {"member": "GaAs, at a surface Ga atom", "note": "Its own record lists a doubt. In its lowest product the fragment is on a neighbouring Ga atom, and the group's own site is bare, so the reaction energy includes any difference between those sites.", "r²SCAN+rVV10": 0.11, "HSE06-D3(BJ)": -0.09, "rev-vdW-DF2": 0.28, "RPBE": 1.18, "ωB97M-V": 0.34}, {"member": "GaSb, at a surface Ga atom", "note": "Its own record lists a doubt. In its lowest product the fragment is on a neighbouring Ga atom, and the group's own site is bare, so the reaction energy includes any difference between those sites.", "r²SCAN+rVV10": 0.21, "HSE06-D3(BJ)": -0.01, "rev-vdW-DF2": 0.37, "RPBE": 1.24, "ωB97M-V": 0.42}, {"member": "InAs, at a surface In atom", "note": "Its own record lists a doubt. In its lowest product the fragment is on a neighbouring In atom, and the group's own site is bare, so the reaction energy includes any difference between those sites.", "r²SCAN+rVV10": 0.04, "HSE06-D3(BJ)": -0.13, "rev-vdW-DF2": 0.21, "RPBE": 1.05, "ωB97M-V": 0.25}, {"member": "InP, at a surface In atom", "r²SCAN+rVV10": -0.05, "HSE06-D3(BJ)": -0.2, "rev-vdW-DF2": 0.11, "RPBE": 0.97, "ωB97M-V": 0.16}, {"member": "InSb, at a surface In atom", "r²SCAN+rVV10": 0.17, "HSE06-D3(BJ)": -0.01, "rev-vdW-DF2": 0.31, "RPBE": 1.15, "ωB97M-V": 0.38}], "agreement": {"margin": 0.03, "all methods but RPBE": {"on_each_member's_sign": {"agree": 0, "disagree": 5, "too_close_to_tell": 2}, "on_each_pair's_order": {"agree": 18, "disagree": 0, "too_close_to_tell": 3}}, "all methods": {"on_each_member's_sign": {"agree": 0, "disagree": 5, "too_close_to_tell": 2}, "on_each_pair's_order": {"agree": 18, "disagree": 0, "too_close_to_tell": 3}}, "HSE06-D3(BJ) against r²SCAN+rVV10": {"on_each_member's_sign": {"agree": 2, "disagree": 2, "too_close_to_tell": 3}, "on_each_pair's_order": {"agree": 19, "disagree": 0, "too_close_to_tell": 2}, "mean_difference": -0.193, "mean_absolute_difference_as_percent_of_the_mean_size": 170.9, "mean_absolute_difference_in_changes_between_members_as_percent_of_their_mean_size": 19.4}, "rev-vdW-DF2 against r²SCAN+rVV10": {"on_each_member's_sign": {"agree": 4, "disagree": 1, "too_close_to_tell": 2}, "on_each_pair's_order": {"agree": 19, "disagree": 0, "too_close_to_tell": 2}, "mean_difference": 0.159, "mean_absolute_difference_as_percent_of_the_mean_size": 140.5, "mean_absolute_difference_in_changes_between_members_as_percent_of_their_mean_size": 7.4}, "ωB97M-V against r²SCAN+rVV10": {"on_each_member's_sign": {"agree": 4, "disagree": 2, "too_close_to_tell": 1}, "on_each_pair's_order": {"agree": 20, "disagree": 0, "too_close_to_tell": 1}, "mean_difference": 0.214, "mean_absolute_difference_as_percent_of_the_mean_size": 189.9, "mean_absolute_difference_in_changes_between_members_as_percent_of_their_mean_size": 4.6}, "RPBE against r²SCAN+rVV10": {"on_each_member's_sign": {"agree": 4, "disagree": 2, "too_close_to_tell": 1}, "on_each_pair's_order": {"agree": 19, "disagree": 0, "too_close_to_tell": 2}, "mean_difference": 1.02, "mean_absolute_difference_as_percent_of_the_mean_size": 900.0, "mean_absolute_difference_in_changes_between_members_as_percent_of_their_mean_size": 24.0}}}, {"quantity": "the adsorption energy, in eV", "methods_and_checks": ["Plane-wave PAW DFT on slabs in the DFT code, with no zero-point terms. A learned potential proposed the structures, r²SCAN+rVV10 converged them, and any other method is a single point on those. This sort of step hasn't been checked against measurements. Where 17 of our saddles' energies from the gas were set against experiments, mostly for small molecules on silicon and metals, r²SCAN+rVV10 was off by 0.38 eV on average (70% of their mean size), and too low in 16. On the same structures the error was 0.30 eV (55%) in rev-vdW-DF2, 0.28 eV (51%) in RPBE. RPBE has no dispersion term, so can put a state that dispersion binds, as it does a large adsorbed molecule, far too high. The methods' agreement is therefore also counted without it."], "members": [{"member": "AlAs, at a surface Al atom", "r²SCAN+rVV10": -1.29, "HSE06-D3(BJ)": -1.56, "rev-vdW-DF2": -1.1, "RPBE": -0.28, "ωB97M-V": -1.34}, {"member": "AlSb, at a surface Al atom", "r²SCAN+rVV10": -1.25, "HSE06-D3(BJ)": -1.54, "rev-vdW-DF2": -1.05, "RPBE": -0.32, "ωB97M-V": -1.32}, {"member": "GaAs, at a surface Ga atom", "note": "Its own record lists a doubt. In its lowest product the fragment is on a neighbouring Ga atom, and the group's own site is bare, so the reaction energy includes any difference between those sites.", "r²SCAN+rVV10": -1.1, "HSE06-D3(BJ)": -1.36, "rev-vdW-DF2": -0.88, "RPBE": -0.04, "ωB97M-V": -1.14}, {"member": "GaSb, at a surface Ga atom", "note": "Its own record lists a doubt. In its lowest product the fragment is on a neighbouring Ga atom, and the group's own site is bare, so the reaction energy includes any difference between those sites.", "r²SCAN+rVV10": -1.04, "HSE06-D3(BJ)": -1.33, "rev-vdW-DF2": -0.82, "RPBE": -0.06, "ωB97M-V": -1.1}, {"member": "InAs, at a surface In atom", "note": "Its own record lists a doubt. In its lowest product the fragment is on a neighbouring In atom, and the group's own site is bare, so the reaction energy includes any difference between those sites.", "r²SCAN+rVV10": -1.01, "HSE06-D3(BJ)": -1.26, "rev-vdW-DF2": -0.81, "RPBE": -0.07, "ωB97M-V": -1.09}, {"member": "InP, at a surface In atom", "r²SCAN+rVV10": -1.08, "HSE06-D3(BJ)": -1.32, "rev-vdW-DF2": -0.9, "RPBE": -0.1, "ωB97M-V": -1.15}, {"member": "InSb, at a surface In atom", "r²SCAN+rVV10": -0.92, "HSE06-D3(BJ)": -1.18, "rev-vdW-DF2": -0.75, "RPBE": -0.03, "ωB97M-V": -1.01}], "agreement": {"margin": 0.03, "all methods but RPBE": {"on_each_member's_sign": {"agree": 7, "disagree": 0}, "on_each_pair's_order": {"agree": 16, "disagree": 0, "too_close_to_tell": 5}}, "all methods": {"on_each_member's_sign": {"agree": 6, "disagree": 0, "too_close_to_tell": 1}, "on_each_pair's_order": {"agree": 12, "disagree": 2, "too_close_to_tell": 7}}, "HSE06-D3(BJ) against r²SCAN+rVV10": {"on_each_member's_sign": {"agree": 7, "disagree": 0}, "on_each_pair's_order": {"agree": 16, "disagree": 0, "too_close_to_tell": 5}, "mean_difference": -0.266, "mean_absolute_difference_as_percent_of_the_mean_size": 24.2, "mean_absolute_difference_in_changes_between_members_as_percent_of_their_mean_size": 14.5}, "rev-vdW-DF2 against r²SCAN+rVV10": {"on_each_member's_sign": {"agree": 7, "disagree": 0}, "on_each_pair's_order": {"agree": 19, "disagree": 0, "too_close_to_tell": 2}, "mean_difference": 0.197, "mean_absolute_difference_as_percent_of_the_mean_size": 17.9, "mean_absolute_difference_in_changes_between_members_as_percent_of_their_mean_size": 14.5}, "ωB97M-V against r²SCAN+rVV10": {"on_each_member's_sign": {"agree": 7, "disagree": 0}, "on_each_pair's_order": {"agree": 18, "disagree": 0, "too_close_to_tell": 3}, "mean_difference": -0.0657, "mean_absolute_difference_as_percent_of_the_mean_size": 6.0, "mean_absolute_difference_in_changes_between_members_as_percent_of_their_mean_size": 13.3}, "RPBE against r²SCAN+rVV10": {"on_each_member's_sign": {"agree": 6, "disagree": 0, "too_close_to_tell": 1}, "on_each_pair's_order": {"agree": 13, "disagree": 1, "too_close_to_tell": 7}, "mean_difference": 0.97, "mean_absolute_difference_as_percent_of_the_mean_size": 88.3, "mean_absolute_difference_in_changes_between_members_as_percent_of_their_mean_size": 43.0}}}, {"quantity": "the reaction energy, in eV", "methods_and_checks": ["Plane-wave PAW DFT on slabs in the DFT code, with no zero-point terms. A learned potential proposed the structures, r²SCAN+rVV10 converged them, and any other method is a single point on those. This sort of step hasn't been checked against measurements. Where 17 of our saddles' energies from the gas were set against experiments, mostly for small molecules on silicon and metals, r²SCAN+rVV10 was off by 0.38 eV on average (70% of their mean size), and too low in 16. On the same structures the error was 0.30 eV (55%) in rev-vdW-DF2, 0.28 eV (51%) in RPBE. RPBE has no dispersion term, so can put a state that dispersion binds, as it does a large adsorbed molecule, far too high. The methods' agreement is therefore also counted without it."], "members": [{"member": "AlAs, at a surface Al atom", "note": "In ωB97M-V another of its products lies lower.", "r²SCAN+rVV10": -0.8, "HSE06-D3(BJ)": -1.02, "rev-vdW-DF2": -0.75, "RPBE": -0.35, "ωB97M-V": -0.68}, {"member": "AlSb, at a surface Al atom", "r²SCAN+rVV10": -0.82, "HSE06-D3(BJ)": -1.03, "rev-vdW-DF2": -0.82, "RPBE": -0.48, "ωB97M-V": -0.8}, {"member": "GaAs, at a surface Ga atom", "note": "Its own record lists a doubt. In its lowest product the fragment is on a neighbouring Ga atom, and the group's own site is bare, so the reaction energy includes any difference between those sites.", "r²SCAN+rVV10": -0.98, "HSE06-D3(BJ)": -1.16, "rev-vdW-DF2": -0.98, "RPBE": -0.61, "ωB97M-V": -0.96}, {"member": "GaSb, at a surface Ga atom", "note": "Its own record lists a doubt. In its lowest product the fragment is on a neighbouring Ga atom, and the group's own site is bare, so the reaction energy includes any difference between those sites.", "r²SCAN+rVV10": -1.03, "HSE06-D3(BJ)": -1.23, "rev-vdW-DF2": -1.03, "RPBE": -0.66, "ωB97M-V": -1.01}, {"member": "InAs, at a surface In atom", "note": "Its own record lists a doubt. In its lowest product the fragment is on a neighbouring In atom, and the group's own site is bare, so the reaction energy includes any difference between those sites.", "r²SCAN+rVV10": -1.24, "HSE06-D3(BJ)": -1.41, "rev-vdW-DF2": -1.21, "RPBE": -0.84, "ωB97M-V": -1.22}, {"member": "InP, at a surface In atom", "r²SCAN+rVV10": -1.21, "HSE06-D3(BJ)": -1.37, "rev-vdW-DF2": -1.19, "RPBE": -0.81, "ωB97M-V": -1.2}, {"member": "InSb, at a surface In atom", "r²SCAN+rVV10": -1.27, "HSE06-D3(BJ)": -1.45, "rev-vdW-DF2": -1.24, "RPBE": -0.86, "ωB97M-V": -1.23}], "agreement": {"margin": 0.03, "all methods but RPBE": {"on_each_member's_sign": {"agree": 7, "disagree": 0}, "on_each_pair's_order": {"agree": 17, "disagree": 0, "too_close_to_tell": 4}}, "all methods": {"on_each_member's_sign": {"agree": 7, "disagree": 0}, "on_each_pair's_order": {"agree": 17, "disagree": 0, "too_close_to_tell": 4}}, "HSE06-D3(BJ) against r²SCAN+rVV10": {"on_each_member's_sign": {"agree": 7, "disagree": 0}, "on_each_pair's_order": {"agree": 18, "disagree": 0, "too_close_to_tell": 3}, "mean_difference": -0.189, "mean_absolute_difference_as_percent_of_the_mean_size": 18.0, "mean_absolute_difference_in_changes_between_members_as_percent_of_their_mean_size": 11.3}, "rev-vdW-DF2 against r²SCAN+rVV10": {"on_each_member's_sign": {"agree": 7, "disagree": 0}, "on_each_pair's_order": {"agree": 18, "disagree": 0, "too_close_to_tell": 3}, "mean_difference": 0.0186, "mean_absolute_difference_as_percent_of_the_mean_size": 1.8, "mean_absolute_difference_in_changes_between_members_as_percent_of_their_mean_size": 9.7}, "ωB97M-V against r²SCAN+rVV10": {"on_each_member's_sign": {"agree": 7, "disagree": 0}, "on_each_pair's_order": {"agree": 17, "disagree": 0, "too_close_to_tell": 4}, "mean_difference": 0.0357, "mean_absolute_difference_as_percent_of_the_mean_size": 3.4, "mean_absolute_difference_in_changes_between_members_as_percent_of_their_mean_size": 14.9}, "RPBE against r²SCAN+rVV10": {"on_each_member's_sign": {"agree": 7, "disagree": 0}, "on_each_pair's_order": {"agree": 18, "disagree": 0, "too_close_to_tell": 3}, "mean_difference": 0.391, "mean_absolute_difference_as_percent_of_the_mean_size": 37.3, "mean_absolute_difference_in_changes_between_members_as_percent_of_their_mean_size": 17.7}}}]}